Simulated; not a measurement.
{"formula": "Rb2Mn(SeO4)2·6H2O", "space_group": "P2_1/c", "property": "effective masses", "method": {"name": "r²SCAN+U without spin–orbit coupling or phonons, as the bare bands' conductivity masses, averaged over each edge's carriers at 300 K", "program": "The DFT code and BoltzTraP2 26.3.1"}, "notes": ["A carrier's mass is the harmonic mean over directions.", "The distance to the next band is the least at one k-point, among the states within 0.1 eV of the edge.", "A density-of-states mass is that of one band with both spins which would hold as many carriers.", "The moments are held in their order, which a real crystal may have lost at 300 K. Another order, even of nearly the same energy, can halve or double a heavy mass.", "Values are capped at 50 mₑ. A heavier mass is only rough, and the interpolation's noise can make it far too light.", "These masses can depend strongly on the U, and with the same U two codes differed by a quarter in one of our tests. Real carriers in such a crystal may hop as small polarons, which are left out.", "Coordinates of k are in the reciprocal axes of the conventional cell.", "The remaining notes are on the crystal's structure and ground state.", "In our tests on oxides of divalent Mn or Ni, the gap in r²SCAN with a U was mostly too narrow, by up to 1.8 eV.", "r²SCAN+U can choose the wrong magnetic order, or give one to a crystal that really has none."], "caution": "Some of these results are doubtful; see the notes after them.", "values": {"electron_mass_mₑ": 0.61, "electron_masses_by_direction_mₑ": {"at 8° from a": 0.59, "at 8° from the normal to the ab plane": 0.6, "along b": 0.62}, "electron_density_of_states_mass_mₑ": 0.4, "effective_density_of_conduction_states_at_300_K_per_cm3": 6.4e+18, "conduction_bottom_at": "Γ", "distance_to_the_next_conduction_band_of_its_spin_eV": 0.58, "distance_to_the_conduction_bottom_of_the_other_spin_eV": 0.06, "hole_mass_mₑ": "over 50", "hole_masses_by_direction_mₑ": {"at 4° from a": 24, "at 4° from the normal to the ab plane": "over 50", "along b": "over 50"}, "hole_density_of_states_mass_mₑ": 10, "effective_density_of_valence_states_at_300_K_per_cm3": 8.5e+20, "valence_top_at": "zone-boundary point k = (0.5, 0, 0)", "distance_to_the_next_valence_band_of_its_spin_eV": 0.0, "distance_to_the_valence_top_of_the_other_spin_eV": 1.86}, "structure": {"cell": {"a": 6.392, "b": 12.702, "c": 9.399, "beta": 104.88}, "sites": [["Rb", "4e", 0.3427, 0.156, 0.6361], ["Mn", "2a", 0, 0, 0], ["H", "4e", 0.0082, 0.6884, 0.6518], ["H", "4e", 0.0749, 0.5996, 0.7718], ["H", "4e", 0.0994, 0.1265, 0.2492], ["H", "4e", 0.3203, 0.0908, 0.2167], ["H", "4e", 0.3347, 0.643, 0.5244], ["H", "4e", 0.345, 0.5615, 0.4014], ["Se", "4e", 0.2713, 0.6357, 0.093], ["O", "4e", 0.0217, 0.1151, 0.826], ["O", "4e", 0.0397, 0.678, 0.12], ["O", "4e", 0.1706, 0.1126, 0.1704], ["O", "4e", 0.2293, 0.5661, 0.9411], ["O", "4e", 0.3017, 0.5695, 0.4938], ["O", "4e", 0.3997, 0.5605, 0.2315], ["O", "4e", 0.4294, 0.7368, 0.0847]], "relaxed_in": "r²SCAN+U (U = 1.7 eV on Mn)", "starting_structure": "a measured one from the Crystallography Open Database"}, "ground_state": {"method": "r²SCAN+U", "program": "dft", "energy_above_hull_meV_per_atom": 0, "magnetic_order": "ferromagnetic", "kind_of_order_is_decided_in_this_method": false}, "notes_on_the_results": {"notes": ["Holes, whose edge lies at the zone-boundary point k = (0.5, 0, 0): 23.7 mₑ at 4° from a, 110 at 4° from the normal to the ab plane and 270 along b, with a harmonic mean of 54. Their density-of-states mass, that of one band with both spins which would hold as many carriers as all their valleys do, is 10.5 mₑ. At the edge's own wavevector, the next band of its spin lies 0.01 eV lower. Among the states within 0.1 eV of the edge, that vertical distance falls to zero. The other spin's edge lies about 1.86 eV lower.", "The remaining notes are on the crystal's structure and ground state.", "The magnetic order is undecided, since the lowest states are too close to rank with confidence."], "on_the_method": {"known_error": "We have no test on magnets or on bands as narrow as its holes', whose masses depend strongly on the functional and the U, and whose real carriers often hop as small polarons."}}, "run_times": {"this_property": ["r²SCAN+U single point with band energies, 6 runs (62 atoms, 48 k-points, spin-polarised): from 70 s (bands at 32 k-points) to 4.1 min (bands at 320 k-points) on 16 vCPUs (AMD EPYC), summing to 15 min.", "BoltzTraP2, band interpolation and Boltzmann transport (62 atoms, 8 bands, 359 irreducible k-points): 9 s on 4 vCPUs (Intel Xeon).", "Together these used 4.0 vCPU-hours."]}}